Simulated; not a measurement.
{"series": "H beside Al on the Ga site of amorphous InGa₃Zn₂O₈ in a stack of amorphous Al₂O₃ on amorphous InGa₃Zn₂O₈, by its depth at interface 1, amorphous InGa₃Zn₂O₈ under amorphous Al₂O₃", "what_changes": "its depth, and with it the local bonds and strain, which differ from site to site", "about": "These values are gathered from the members' own records, and the series may have further members that aren't given here. A pair of members is compared in the methods that have both. The methods disagree on it if two put it in opposite orders, each by more than any stated margin, and it's otherwise too close to tell if one is within that margin. Signs are counted likewise. A percentage is null where the mean size is within the margin. Agreement between methods doesn't show that they're right.", "quantities": [{"quantity": "the binding energy against the free atoms or radicals, in eV, with the Fermi level at mid-gap in amorphous InGa₃Zn₂O₈", "methods_and_checks": ["Plane-wave PAW DFT, with waves that fade out about a cutoff of 510 eV and end at 561, the one k-point (¼, ¼, ¼) and 0.01 eV of Gaussian smearing. The meta-GGA r²SCAN and the screened hybrid HSE06 each relaxed all the atoms, at a fixed lattice. The learned potential PET-MAD proposed the forms. Each defect is in its lowest held charge, and a group such as OH is whole unless a note says otherwise. A layer's band edges are calculated apart, in the same functional on a k-mesh, and lined up by the potential at its inner atoms. They are the bulk material's, and lack a thin layer's confinement, though a monolayer's are those of the lone sheet. A crystal's have r²SCAN's shift from spin–orbit coupling, which nothing else has, and a glass's lie in the tails of its bands. Against 10 measured activation energies of H₂'s reaction with dangling bonds and of the H's loss, with zero-point terms, HSE06 was 0.35 eV off on average (16% of their size). That missed our marks, but beat predicting no change between like cases. The others' mean misses were: HISS 0.36 eV (17%), r²SCAN 0.39 eV (18%). At the Si and Ge of a channel, its barriers counted from H₂ in the gas were on average 0.33 eV too low (21%), and its energies to free an H atom 0.48 eV too high (18%). Some of the measured barriers count from H₂ dissolved in the oxide, which could move that first error by 0.1 eV (6%) either way. Those are all in Si, SiGe, SiC or SiO₂, and no other material's, passivant's or step's energy was checked. r²SCAN's anharmonic X–H stretches were on average 2.6% from 12 measured ones, some of them on free surfaces. That failed our check, as it did no better between like cases than predicting no change. Against 10 measured levels of dangling bonds at Si and SiC under SiO₂, HSE06 was 0.58 eV off on average (28% of the gap). That failed our check, as it did no better between like cases than predicting no change. On Si its +1/0 levels were on average 0.31 eV too low (28%), and its 0/−1 levels 0.13 eV too high (12%). On SiC those of a C adatom over a second-layer C, which may not be the measured centre, were 2.01 eV too high (62%). Against 46 measured levels of main-group defects in bulk crystals, placed in the middle of such stacks' channels, HSE06 gave a value for 43, and was 0.13 eV off on average (7% of the gap). That missed our marks, but beat predicting no change between like cases. Against 24 measured levels of transition metals placed likewise, HSE06 was 0.18 eV off on average (13% of the gap). That passed our check. Against 9 measured levels in insulators, which are less surely assigned, HSE06 gave a value for 7, and was 0.54 eV off on average (8% of the insulator's calculated gap), mostly too low. That missed our marks, but beat predicting no change between like cases. Against 36 measured valence offsets at insulators, HSE06 was 0.73 eV off on average (36% of their size), mostly too low. That missed our marks, but beat predicting no change between like cases. HSE06's isotropic hyperfine couplings were a median of 22% from 9 measured ones. That missed our marks, but beat predicting no change between like cases."], "members": [{"member": "at a depth of 0.3 Å (Ga14, which was bonded to four O)", "note": "At mid-gap HSE06 has the charge 0 when bare, and +1 with the passivant.", "HSE06": 4.17, "HISS": 4.31, "r²SCAN": 3.84}, {"member": "at a depth of 2.1 Å (Ga3, which was bonded to four O)", "note": "At mid-gap HSE06 has the charge 0 when bare, and +1 with the passivant.", "HSE06": 4.14, "HISS": 4.28, "r²SCAN": 3.81}], "agreement": {"margin": 0.05, "all methods": {"on_each_member's_sign": {"agree": 2, "disagree": 0}, "on_each_pair's_order": {"agree": 0, "disagree": 0, "too_close_to_tell": 1}}, "HISS against HSE06": {"on_each_member's_sign": {"agree": 2, "disagree": 0}, "on_each_pair's_order": {"agree": 0, "disagree": 0, "too_close_to_tell": 1}, "mean_difference": 0.14, "mean_absolute_difference_as_percent_of_the_mean_size": 3.4, "mean_absolute_difference_in_changes_between_members_as_percent_of_their_mean_size": null}, "r²SCAN against HSE06": {"on_each_member's_sign": {"agree": 2, "disagree": 0}, "on_each_pair's_order": {"agree": 0, "disagree": 0, "too_close_to_tell": 1}, "mean_difference": -0.33, "mean_absolute_difference_as_percent_of_the_mean_size": 7.9, "mean_absolute_difference_in_changes_between_members_as_percent_of_their_mean_size": null}}}, {"quantity": "the energy that passivation takes up, in eV, with atoms exchanged with their elements and the Fermi level at mid-gap in amorphous InGa₃Zn₂O₈", "methods_and_checks": ["Plane-wave PAW DFT, with waves that fade out about a cutoff of 510 eV and end at 561, the one k-point (¼, ¼, ¼) and 0.01 eV of Gaussian smearing. The meta-GGA r²SCAN and the screened hybrid HSE06 each relaxed all the atoms, at a fixed lattice. The learned potential PET-MAD proposed the forms. Each defect is in its lowest held charge, and a group such as OH is whole unless a note says otherwise. A layer's band edges are calculated apart, in the same functional on a k-mesh, and lined up by the potential at its inner atoms. They are the bulk material's, and lack a thin layer's confinement, though a monolayer's are those of the lone sheet. A crystal's have r²SCAN's shift from spin–orbit coupling, which nothing else has, and a glass's lie in the tails of its bands. Against 10 measured activation energies of H₂'s reaction with dangling bonds and of the H's loss, with zero-point terms, HSE06 was 0.35 eV off on average (16% of their size). That missed our marks, but beat predicting no change between like cases. The others' mean misses were: HISS 0.36 eV (17%), r²SCAN 0.39 eV (18%). At the Si and Ge of a channel, its barriers counted from H₂ in the gas were on average 0.33 eV too low (21%), and its energies to free an H atom 0.48 eV too high (18%). Some of the measured barriers count from H₂ dissolved in the oxide, which could move that first error by 0.1 eV (6%) either way. Those are all in Si, SiGe, SiC or SiO₂, and no other material's, passivant's or step's energy was checked. r²SCAN's anharmonic X–H stretches were on average 2.6% from 12 measured ones, some of them on free surfaces. That failed our check, as it did no better between like cases than predicting no change. Against 10 measured levels of dangling bonds at Si and SiC under SiO₂, HSE06 was 0.58 eV off on average (28% of the gap). That failed our check, as it did no better between like cases than predicting no change. On Si its +1/0 levels were on average 0.31 eV too low (28%), and its 0/−1 levels 0.13 eV too high (12%). On SiC those of a C adatom over a second-layer C, which may not be the measured centre, were 2.01 eV too high (62%). Against 46 measured levels of main-group defects in bulk crystals, placed in the middle of such stacks' channels, HSE06 gave a value for 43, and was 0.13 eV off on average (7% of the gap). That missed our marks, but beat predicting no change between like cases. Against 24 measured levels of transition metals placed likewise, HSE06 was 0.18 eV off on average (13% of the gap). That passed our check. Against 9 measured levels in insulators, which are less surely assigned, HSE06 gave a value for 7, and was 0.54 eV off on average (8% of the insulator's calculated gap), mostly too low. That missed our marks, but beat predicting no change between like cases. Against 36 measured valence offsets at insulators, HSE06 was 0.73 eV off on average (36% of their size), mostly too low. That missed our marks, but beat predicting no change between like cases. HSE06's isotropic hyperfine couplings were a median of 22% from 9 measured ones. That missed our marks, but beat predicting no change between like cases."], "members": [{"member": "at a depth of 0.3 Å (Ga14, which was bonded to four O)", "note": "At mid-gap HSE06 has the charge 0 when bare, and +1 with the passivant.", "HSE06": -1.9, "HISS": -2.05, "r²SCAN": -1.5}, {"member": "at a depth of 2.1 Å (Ga3, which was bonded to four O)", "note": "At mid-gap HSE06 has the charge 0 when bare, and +1 with the passivant.", "HSE06": -1.87, "HISS": -2.01, "r²SCAN": -1.48}], "agreement": {"margin": 0.05, "all methods": {"on_each_member's_sign": {"agree": 2, "disagree": 0}, "on_each_pair's_order": {"agree": 0, "disagree": 0, "too_close_to_tell": 1}}, "HISS against HSE06": {"on_each_member's_sign": {"agree": 2, "disagree": 0}, "on_each_pair's_order": {"agree": 0, "disagree": 0, "too_close_to_tell": 1}, "mean_difference": -0.145, "mean_absolute_difference_as_percent_of_the_mean_size": 7.7, "mean_absolute_difference_in_changes_between_members_as_percent_of_their_mean_size": null}, "r²SCAN against HSE06": {"on_each_member's_sign": {"agree": 2, "disagree": 0}, "on_each_pair's_order": {"agree": 0, "disagree": 0, "too_close_to_tell": 1}, "mean_difference": 0.395, "mean_absolute_difference_as_percent_of_the_mean_size": 21.0, "mean_absolute_difference_in_changes_between_members_as_percent_of_their_mean_size": null}}}]}